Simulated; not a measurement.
{"formula": "GaAl3As4", "space_group": "P-43m", "property": "point defect", "of": {"defect": "Si on Ga's site"}, "method": {"name": "r²SCAN supercell at one k-point, searched from several starting structures in PBEsol, corrected for its size, and set against HSE06's band edges", "program": "VASP 6.6.1, with our DFT code for the band edges and the permittivity, and pydefect 0.10.1 for the correction", "known_error": "Twenty donors' levels were 0.15 eV from measured ones on average, but the seven deeper than 0.1 eV were 0.4 off and the worst 1.4; formation energies were 0.5 eV off for Schottky and Frenkel pairs, nearly all in halides, and a like calculation of neutral oxygen vacancies was 0.8 eV off."}, "notes": ["Charges from +1 to −1 were calculated, in a supercell of 48 atoms whose images lie 9.8 Å apart. There, at one mean-value k-point, away from Γ, VASP relaxed nine defect structures with PBEsol, and then, with r²SCAN, the best at each charge that the defect held. A relaxation stops, often at its first step in the second functional, once it is predicted to gain under 4 meV more in the first or 8 meV in the second, and that gain is counted. One that runs out of steps may have up to 50 meV left. The size correction (after Kumagai and Oba) uses a static permittivity of 11.0.", "A DX centre isn't ruled out, since the search has missed that deep state of charge −1 in other such donors. Only the nearest neighbours are listed, so longer bonds may be left out.", "The remaining notes are on the crystal's structure and ground state.", "The gap in r²SCAN is typically 20 to 30% too narrow, by our tests."], "structure": {"cell": {"a": 5.677}, "sites": [["Ga", "1a", 0, 0, 0], ["Al", "3c", 0, 0.5, 0.5], ["As", "4e", 0.2504, 0.2504, 0.2504]], "relaxed_in": "r²SCAN", "starting_structure": "an ordered model of a disordered alloy, made by putting other elements into a structure from the Materials Project or the Crystallography Open Database and relaxing it with the learned potential PET-OMat"}, "values": {"host_band_gap_eV": 1.9, "stable_charges": [1, 0], "transition_levels": [{"charges": "+1/0", "above_valence_band_eV": 1.88, "below_conduction_band_eV": 0.02, "kind": "shallow donor"}], "formation_energy_with_fermi_level_at_valence_band_top_eV": {"+1": -0.63, "0": 1.25, "-1": 3.49}, "formation_energy_with_fermi_level_in_mid_gap_eV": 0.32, "growth_for_these_energies": {"favours_the_defect": "most", "chemical_potentials_from_elements_at_0_K_eV": {"Si": 0.0, "Ga": -0.66}, "in_equilibrium_with": ["solid AlAs from the Materials Project", "solid SiAs (structure by analogy)"]}}, "ground_state": {"method": "r²SCAN", "program": "our DFT code", "energy_above_hull_meV_per_atom": 3, "magnetic_order": "none"}, "notes_on_the_results": {"notes": ["Aligned by the mean electrostatic potential, HSE06's valence-band top lies 0.21 eV below r²SCAN's, and its conduction-band bottom 0.18 eV above r²SCAN's, whose gap is 1.51 eV with the supercell's settings. Unless it is said below, a deep level stays put while those edges move, so its depth changes by that edge's shift.", "The level (+1/0) is shallow: no deeper state of its electron was found by a search that began in PBEsol, and a hydrogen-like model with a calculated band mass of 0.17 free-electron masses binds it by roughly 0.019 eV. No negative state was found to be stable in the gap (though the crossing (+1/−1) lies only 0.16 eV inside the conduction band).", "At a charge of +1, it has 4 As at 2.39 Å, where Ga had 4 As at 2.46 Å.", "At a charge of −1 it or the atoms near it can rearrange, but the best such structure that was found misses being stable by 0.34 eV where it comes nearest: it has 3 As at 2.41 Å, where Ga had 4 As at 2.46 Å, and lies 1.4 Å off the site.", "These energies put the crystal 3 meV per atom above its competing phases of other formulas, which is within the functional's error, so it is taken as level with them, which narrows the chemical potentials' range or fixes them.", "With the Fermi level less than 0.63 eV above the valence-band top its energy is below zero, so it would form until it had pushed the Fermi level back."]}, "run_times": {"this_property": ["Our DFT code, r²SCAN single point (8 atoms, 54 k-points): 6 s on 4 vCPUs (AMD EPYC).", "Our DFT code, HSE06 single point with band energies (8 atoms, 54 k-points, bands at 1 k-point): 14 s on 16 vCPUs (AMD EPYC).", "Our DFT code, r²SCAN single point with band energies (8 atoms, 5×5×5 k-mesh, bands at 4 k-points): 4 s on 4 vCPUs (AMD EPYC).", "Our DFT code, r²SCAN DFPT Γ-point phonons, permittivity and Born charges with their ground state (8 atoms, 5×5×5 k-mesh, 5×5×5 k-mesh for the density and further k-points of its own for the field's response): 24 s on 16 vCPUs (AMD EPYC).", "pydefect, finite-size charge corrections, 8 runs: 2 s each on 4 vCPUs (AMD EPYC), summing to 16 s.", "Its runs, timed or not, include those on the perfect crystal, and any on an element, but not those behind its hull of competing phases."]}}